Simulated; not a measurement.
{"guest": "In", "face": "Ru(0001)", "about": "In in place of Ru, from the face inwards. That bears on whether it gathers at the face of a growing film of Ru, or is buried in it. The face was cut from the crystal with a = 2.71, c = 4.28 Å.", "method": "Plane-wave PAW DFT in VASP 6.6.1, with its usual datasets at 450 eV. rev-vdW-DF2 made the structures, from the proposals of the learned potential PET-MAD. RPBE, BEEF-vdW and r²SCAN+rVV10 are single points on those, with all lengths scaled to each one's own lattice. The face is an ideal one, in a small cell with no other defect, and energies are electronic unless they say otherwise. The slab is Ru54, 10.6 Å thick with its lowest 18 atoms held, in a cell of 0.57 nm² by 24.2 Å. Its k-mesh is 3×3 for structures and 4×4 shifted for energies, which are extrapolated from a Gaussian smearing of 0.2 eV, and have a dipole correction. The slab's runs have no spin, and each state was tested for a magnet from one start in rev-vdW-DF2. Against rev-vdW-DF2's, lengths are +0.9% in RPBE, +0.8% in BEEF-vdW, -0.3% in r²SCAN+rVV10. The guest is counted from InH3 less 3/2 H2, in the gas, and the atom that it replaces from solid Ru.", "search": "One Ru atom was replaced in each of 3 of its planes. At each site, PET-MAD relaxed 32 starts up to 1.5 Å off the site, and DFT the lowest one or two that stayed within 2.4 Å of it and left the other atoms on theirs. Any structure in which whole planes of the film had slid was set aside, even if lower, since these values are for the unfaulted film. The guest may be lower between the atoms, on top of the face, or where a neighbour has filled the site, none of which is sought here, and nor is any barrier.", "known_errors": ["Our check against measurements, mostly quoted ones, had only lone atoms in pure metals, with no halogen and only two on a lattice site. It added the interstitials' zero-point energies. For the deepest H's energy against the enthalpy of solution in the bulk, in 14 cases (H), rev-vdW-DF2 was off by a mean 0.11 eV (24% of their mean size), and by 21% in the changes between them, which met our mark. The first figure is 42% in RPBE, 52% in BEEF-vdW and 23% in r²SCAN+rVV10. For the face's state against the deepest, beside the enthalpy of segregation, in 15 cases (C, S, Si and H), rev-vdW-DF2 was off by a mean 0.29 eV (23% of their mean size), and by 56% in the changes between them, which missed our mark. The first figure is 25% in RPBE, 25% in BEEF-vdW and 30% in r²SCAN+rVV10. Those on a lattice site were off by 0.70 eV (50%) and 0.75 eV (79%), against measurements that we had marked beforehand as weak.", "In random samples, the differences between a case's states and tops moved by a mean 0.01 eV (1% of their mean size) and at most 0.10 eV, in 174 cases, with two more k-points each way in rev-vdW-DF2. Lone atoms' formation energies then moved by a mean 0.01 eV (1% of their mean size) and at most 0.14 eV, in 171 cases. The Bader charges' grid wasn't tested.", "Our DFT code, a second code with its own datasets, differed on the energies between states and tops by a mean 0.02 eV (1% of their mean size) and at most 0.14 eV, in 122 cases, and in r²SCAN+rVV10 by a mean 0.02 eV (1% of their mean size) and at most 0.15 eV, in 122 cases. It didn't repeat the formation energies.", "On lattice sites, a larger slab moved those differences in rev-vdW-DF2 by a mean 0.11 eV (13% of their mean size) and at most 0.53 eV, in 18 cases, and the formation energies by a mean 0.09 eV (5% of their mean size) and at most 0.59 eV, in 20 cases.", "Between the atoms, a larger slab moved those differences in rev-vdW-DF2 by a mean 0.08 eV (4% of their mean size) and at most 0.37 eV, in 9 cases, and the formation energies by a mean 0.05 eV (4% of their mean size) and at most 0.20 eV, in 9 cases.", "With three times the starts, on the same potential, 1 of 119 states and 1 of 15 tops were new or over 0.05 eV lower."], "sites": [{"site_under_the_outermost_atoms_Å": 0.0, "the_guest_lies": "in the site", "formation_energy_eV": {"rev-vdW-DF2": -3.51, "RPBE": -2.96, "BEEF-vdW": -3.33, "r²SCAN+rVV10": -3.65, "range": "0.69 eV, 21% of their mean size", "signs": "agree"}, "energy_over_that_at_4.2_Å_eV": {"rev-vdW-DF2": -2.5, "RPBE": -2.36, "BEEF-vdW": -2.34, "r²SCAN+rVV10": -2.54, "range": "0.20 eV, 8% of their mean size", "signs": "agree"}, "in_rev-vdW-DF2": {"move_off_the_site_Å": 0.59, "height_over_the_clean_face's_outermost_atoms_Å": 0.59, "nearest_neighbours_Å": {"Ru": [2.84, 2.84, 2.84, 2.84, 2.84, 2.84, 3.08, 3.08, 3.08]}, "bader_charge_e": 0.35, "largest_move_of_a_film_atom_Å": 0.07, "it_and_its_neighbours_Å": "In 0.00 0.00 0.59; Ru 1.39 -2.41 0.01; Ru 1.39 2.41 0.01; Ru 2.78 0.00 0.01; Ru -1.39 -2.41 0.01; Ru -2.78 0.00 0.01; Ru -1.39 2.41 0.01; Ru 1.34 0.77 -2.08; Ru 0.00 -1.55 -2.08; Ru -1.34 0.77 -2.08"}}, {"site_under_the_outermost_atoms_Å": 2.1, "the_guest_lies": "in the site", "formation_energy_eV": {"rev-vdW-DF2": -0.92, "RPBE": -0.51, "BEEF-vdW": -0.93, "r²SCAN+rVV10": -1.05, "range": "0.54 eV, 63% of their mean size", "signs": "agree"}, "energy_over_that_at_4.2_Å_eV": {"rev-vdW-DF2": 0.1, "RPBE": 0.09, "BEEF-vdW": 0.05, "r²SCAN+rVV10": 0.06, "range": "0.05 eV, of values near zero", "signs": "agree"}, "in_rev-vdW-DF2": {"move_off_the_site_Å": 0.01, "height_over_the_clean_face's_outermost_atoms_Å": -2.04, "nearest_neighbours_Å": {"Ru": [2.69, 2.69, 2.69, 2.72, 2.72, 2.72, 2.76, 2.76, 2.76, 2.76, 2.76, 2.76]}, "bader_charge_e": 0.56, "largest_move_of_a_film_atom_Å": 0.12, "it_and_its_neighbours_Å": "In 0.00 0.00 -2.04; Ru 1.41 -0.82 0.10; Ru -1.41 -0.82 0.10; Ru 0.00 1.63 0.10; Ru -1.38 -0.80 -4.25; Ru 0.00 1.60 -4.25; Ru 1.39 -0.80 -4.25; Ru -1.38 2.39 -2.02; Ru 1.38 2.39 -2.02; Ru -2.76 0.00 -2.02; Ru -1.38 -2.39 -2.02; Ru 2.76 0.00 -2.02; Ru 1.38 -2.39 -2.02"}}, {"site_under_the_outermost_atoms_Å": 4.2, "the_guest_lies": "in the site", "formation_energy_eV": {"rev-vdW-DF2": -1.02, "RPBE": -0.6, "BEEF-vdW": -0.98, "r²SCAN+rVV10": -1.11, "range": "0.51 eV, 55% of their mean size", "signs": "agree"}, "in_rev-vdW-DF2": {"move_off_the_site_Å": 0.01, "height_over_the_clean_face's_outermost_atoms_Å": -4.18, "nearest_neighbours_Å": {"Ru": [2.73, 2.73, 2.73, 2.74, 2.74, 2.74, 2.77, 2.77, 2.77, 2.77, 2.77, 2.77]}, "bader_charge_e": 0.48, "largest_move_of_a_film_atom_Å": 0.12, "it_and_its_neighbours_Å": "In 0.00 0.00 -4.18; Ru 0.00 -1.59 -6.40; Ru 1.38 0.80 -6.40; Ru -1.38 0.80 -6.40; Ru -1.36 0.79 -1.93; Ru 1.37 0.79 -1.93; Ru 0.00 -1.58 -1.93; Ru 2.77 -0.01 -4.16; Ru 1.38 2.40 -4.16; Ru 1.39 -2.40 -4.16; Ru -1.39 -2.40 -4.16; Ru -2.77 0.00 -4.16; Ru -1.38 2.40 -4.16"}}], "run_times": ["rev-vdW-DF2 single points on a crystal at several volumes in VASP (2 atoms): 370 s on 16 vCPUs (AMD EPYC).", "RPBE single points on a crystal at several volumes in VASP (2 atoms): 45 s on 16 vCPUs (AMD EPYC).", "BEEF-vdW single points on a crystal at several volumes in VASP (2 atoms): 384 s on 16 vCPUs (AMD EPYC).", "r²SCAN+rVV10 single points on a crystal at several volumes in VASP (2 atoms): 132 s on 16 vCPUs (AMD EPYC).", "a search with the learned potential PET-MAD, 4 runs (54 atoms): 43 to 51 s each on 16 vCPUs (AMD EPYC).", "rev-vdW-DF2 relaxation of a slab in VASP, with the learned potential PET-MAD choosing the steps, 5 runs (54 atoms): 763 to 1,143 s each on 16 vCPUs (AMD EPYC).", "rev-vdW-DF2 single point on a slab in VASP, with Bader's charges by critic2, 4 runs (54 atoms): 633 to 997 s each on 16 vCPUs (AMD EPYC, Intel Xeon).", "RPBE, BEEF-vdW and r²SCAN+rVV10 single points on a slab in VASP, 4 runs (54 atoms): 3,530 to 8,311 s each on 16 vCPUs (AMD EPYC, Intel Xeon).", "rev-vdW-DF2 test for spin in VASP, 4 runs (54 atoms): 1,935 to 2,623 s each on 16 vCPUs (AMD EPYC, Intel Xeon).", "rev-vdW-DF2 relaxation of a molecule, and its single points in four functionals, in VASP, 2 runs (2 to 4 atoms): 132 to 344 s each on 16 vCPUs (AMD EPYC)."]}